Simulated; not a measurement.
{"formula": "ScPd", "space_group": "Pm-3m", "property": "relaxed structure and ground state", "method": {"name": "r²SCAN0", "program": "dft", "in_general": "The crystal is relaxed with density functional theory in a plane-wave PAW code, using r²SCAN0, a hybrid of r²SCAN with a quarter of exact exchange, with spin. DFT starts from a learned potential's guess (PET-MAD or PET-OMat) where that lies near the starting structure, and from the starting structure too where the guess goes far. A few collinear magnetic orders are tried wherever a moment survives, and the relaxation keeps the starting symmetry unless such an order lowers it. All this is at 0 K, for perfectly ordered crystals, without zero-point energy, spin–orbit coupling, a Hubbard U or long-range dispersion forces. Here r²SCAN relaxes each crystal first and searches its magnetic orders. r²SCAN0 then relaxes it again on a coarser k-mesh, and its energy is corrected to the usual mesh by the change that r²SCAN shows between the two. In HSE06, where we tested it, that leaves an error of about 2 meV per atom in an insulator, and up to 20 in a metal. Where both functionals give a crystal no moments and a gap of over 0.15 eV, and r²SCAN shows that the coarser mesh displaces its structure, that is corrected in the same way."}, "notes": ["r²SCAN0 began from r²SCAN's result, and ran on a coarser k-mesh. Its energy is corrected to the usual mesh by the change that r²SCAN shows between the two, which in a metal leaves it uncertain by 5 to 20 meV per atom."], "values": {"volume_Å3_per_atom": 17.79, "density_g_per_cm3": 7.07, "formation_energy_eV_per_atom": -1.01, "band_gap_eV": 0.0, "magnetic_order": "none"}, "structure": {"cell": {"a": 3.289}, "sites": [["Sc", "1a", 0, 0, 0], ["Pd", "1b", 0.5, 0.5, 0.5]], "relaxed_in": "r²SCAN0", "starting_structure": "a measured one from the Crystallography Open Database", "before_relaxation": {"space_group": "Pm-3m", "cell": {"a": 3.283}, "sites": [["Sc", "1a", 0, 0, 0], ["Pd", "1b", 0.5, 0.5, 0.5]]}}, "measured": ["Measured at an unlisted temperature: a = 3.283 Å (Transactions of the Metallurgical Society of AIME 224, 1082, 1962; COD 1523179). The relaxed volume is 0.6% larger."], "notes_on_the_results": {"notes": ["Relaxed ScPd: space group Pm-3m, 2 atoms in the primitive cell, 17.79 Å³ per atom, 7.07 g/cm³", "Neighbours: Sc has 8 Pd at 2.85 Å and 6 Sc at 3.29 Å. Pd has 8 Sc at 2.85 Å and 6 Pd at 3.29 Å.", "Formation energy: −1.010 eV per atom, from hcp Sc (space group P6_3/mmc, ferromagnetic in the lowest state that our search found in r²SCAN0, unlike the real metal) and fcc Pd (space group Fm-3m, ferromagnetic in the lowest state that our search found in r²SCAN0, unlike the real metal).", "Magnetism: no moments. No lower state with moments came from a search in r²SCAN, or from a start with high spins in r²SCAN0.", "r²SCAN had relaxed the crystal to 17.87 Å³ per atom.", "Band gap (r²SCAN0): none, so it is a metal."]}, "run_times": {"this_calculation": ["r²SCAN single point, 11 runs: from 1 s (2 atoms, 1,372 k-points) to 15 s (4 atoms, 1,024 k-points, spin-polarised, light settings) on 4 vCPUs (AMD EPYC), summing to 48 s.", "r²SCAN relaxation, 2 runs (2 atoms): 5 s (2,916 k-points, 2 steps) and 15 s (5,488 k-points, 4 steps) on 4 vCPUs (AMD EPYC).", "r²SCAN0 single point, 3 runs (2 atoms, 1,372 k-points): from 27 s to 55 s (spin-polarised) on 16 vCPUs (AMD EPYC), summing to 2.3 min.", "r²SCAN0 relaxation (2 atoms, 1,372 k-points, 4 steps): 84 s on 16 vCPUs (AMD EPYC).", "Together these used 63 vCPU-minutes."]}}